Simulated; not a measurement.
{"formula": "ScZrAu2Zn2", "space_group": "P-3m1", "property": "orbital make-up of the electronic states", "method": {"name": "r²SCAN, with Löwdin's projections of the states", "program": "our DFT code", "known_error": "In our tests on 61 crystals, our DFT code and VASP agreed within 0.05 eV on a centre and 1 point on a share nine times in ten, but another choice of orbitals often changes a share by 10 to 60% of itself, and typically moves a centre by 0.1 eV, or by 0.3 for an early metal's d and 0.7 for a metal's p."}, "notes": ["Our DFT code projects the states on free atoms' orbitals, made orthogonal by Löwdin's method, and our own script averages over energy, so counts and shares are approximate.", "A shell's centre is the mean energy of the middle 80% of its filled states, over all its element's atoms, and its marks are the means around their 10% and 90% points. Its count includes its share of the bonds, so a formally empty shell has one too.", "In our tests against measurement (in arXiv:1505.05245 and arXiv:2007.11150), r²SCAN put the d states of Zn and Cd 1.6 to 3.2 eV too high.", "Energies are from the Fermi level, and states are counted down to −12 eV, or −17 for Sc 3d, Zr 4d and Zn 3d. A shell may have gaps between its marks, so its centre is a mean and needn't be a level. Weight in a distant band can pull a mark far out, and the centre too.", "Densities of states are of both spins, and are converged to about 5%, except beside narrow peaks and in dips. Those at the Fermi level are averaged over about 0.1 eV, so beside a steep edge they take in its tail.", "The rest of the states lies in shells that aren't named, such as most elements' outer s, or in no orbital, as between the atoms. Most metals' empty p shells aren't projected on, so their neighbours' counts and shares take in part of that weight.", "The d shell of Sc is wide enough to take in part of the neighbours' states, so its weight in the filled states and at the Fermi level can be too high.", "These states are calculated without spin–orbit coupling, which would split Au 5d."], "caution": "The crystal's structure or ground state is in some doubt; see the notes after the results.", "values": {"filled_shells": {"Sc 3d": {"electrons_per_atom": 2.0, "centre_eV": -2.03, "lower_mark_eV": -6.0, "upper_mark_eV": -0.3}, "Zr 4d": {"electrons_per_atom": 3.4, "centre_eV": -2.13, "lower_mark_eV": -6.1, "upper_mark_eV": -0.2}, "Au 5d": {"electrons_per_atom": 9.6, "centre_eV": -5.14, "lower_mark_eV": -6.6, "upper_mark_eV": -4.2}, "Zn 3d": {"electrons_per_atom": 9.9, "centre_eV": -7.45, "lower_mark_eV": -7.7, "upper_mark_eV": -6.6}}, "states_at_the_fermi_level_per_eV_per_atom": 0.54, "mean_states_per_eV_per_atom_in_ranges_from_the_fermi_level": {"−1.5 to 0 eV": 0.57, "−0.3 to 0 eV": 0.59, "0 to 0.3 eV": 0.49, "0 to 1.5 eV": 0.53}, "shares_at_the_fermi_level_percent": {"Zr 4d": 39, "Sc 3d": 22, "Au 5d": 5, "Zn 3d": 1, "the rest": 34}, "states_at_the_fermi_level_per_eV_per_atom_of_its_element": {"Sc 3d": 0.71, "Zr 4d": 1.25, "Au 5d": 0.079, "Zn 3d": 0.009}}, "structure": {"cell": {"a": 4.499, "c": 6.066}, "sites": [["Sc", "1a", 0, 0, 0], ["Zr", "1b", 0, 0, 0.5], ["Au", "2d", "1/3", "2/3", 0.2529], ["Zn", "2d", "1/3", "2/3", 0.7489]], "relaxed_in": "r²SCAN", "starting_structure": "a calculated one from the Alexandria database"}, "ground_state": {"method": "r²SCAN", "program": "our DFT code", "energy_above_hull_meV_per_atom": 38, "magnetic_order": "ferromagnetic", "kind_of_order_is_decided_in_this_method": false}, "notes_on_the_results": {"notes": ["Within 1.5 eV of the Fermi level the density of states, per eV and atom and averaged over about 0.1 eV, is highest (0.75) at +0.80 eV. Within 1.5 eV of the Fermi level it is lowest (0.31) at the lower end of that range.", "The remaining notes are on the crystal's structure and ground state.", "The magnetic order is undecided, since the lowest states are too close to rank with confidence. DFT often gives a metal weak moments that the real one lacks, so this one's may not be real."]}, "run_times": {"this_property": ["Our DFT code, r²SCAN single point with density of states (6 atoms, 486 k-points, 3,179-point k-mesh for the density of states, spin-polarised): 22 s on 16 vCPUs (AMD EPYC)."]}}